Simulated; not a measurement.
{"formula": "Hf2CoIr2CuGa2", "space_group": "P-4m2", "property": "relaxed structure and formation energy", "method": {"name": "r²SCAN", "program": "dft", "known_error": "On magnetic metals in our tests, it missed measured formation enthalpies by 0.08 eV per atom and volumes by 2% on average. Its competing phases and elements may have used any of our builds. Put on one zero, their energies agreed within 0.13 meV per atom in nine of ten, but about one magnetic run in fifty ended in another state."}, "notes": ["A learned potential took the relaxation's first steps, and DFT finished it. No distortion of lower symmetry was looked for, except any that an order of spins or orbitals brings, so the crystal may be unstable against one.", "The values with spin–orbit coupling rest on a further run, with no atom moved and the spins started along c. All the others leave it out.", "The hull is built from a list of measured and predicted phases of these elements, in the same method. Most of those were relaxed by a learned potential and then loosely by DFT, which in a few left the potential's cell as it was.", "In our tests the cohesive energies of 22 transition metals missed by 0.4 eV per atom on average, and a compound carries its elements' errors in proportion.", "The states at the Fermi level are averaged over about 0.1 eV.", "A label such as Ir1 counts that element's sites, in the structure's order.", "Our list of phases has no other structure of this formula, so none was compared.", "r²SCAN puts the magnetic metals Cr, Fe and Co too low in energy beside many of their compounds, so one that has been made can seem unstable, most of all where that element is among its competing phases. In our tests, the formation energies of CoSb, Co₂P, Zr₂Co, HfCo₂, FeGe, FeSi and Cr₃Si lay about 0.1 to 0.2 eV per atom above measured ones, but those of Pt's alloys with Cr or Fe (CrPt₃, FePt, FePt₃ and Fe₃Pt) lay about as far below.", "r²SCAN can give a metal moments that are too large, or that the real one lacks, and can choose the wrong order."], "values": {"formation_energy_eV_per_atom": -0.635, "energy_above_hull_meV_per_atom": 61, "cohesive_energy_eV_per_atom": 5.79, "band_gap_eV": 0.0, "states_at_fermi_level_per_eV_per_atom": 0.4, "unenhanced_sommerfeld_coefficient_mJ_per_K2_per_mol_of_atoms": 0.95, "density_g_per_cm3": 13.81, "volume_Å3_per_atom": 15.09, "magnetic_order": "antiferromagnetic", "kind_of_order_is_decided_in_this_method": true, "net_moment_μB_per_formula_unit": 0.0, "formation_energy_with_spin_orbit_eV_per_atom": -0.634, "band_gap_with_spin_orbit_eV": 0.0, "states_at_fermi_level_with_spin_orbit_per_eV_per_atom": 0.42, "dimensions_of_bonding": 3, "is_polar": false, "nearest_neighbours_Å": {"Co–Ga": 2.69, "Hf–Co": 2.69, "Hf–Ir": 2.69, "Ir–Ga": 2.69, "Hf–Cu": 2.7}, "neighbours": {"Hf": "2 Co at 2.69 Å, 4 Ir (2 at 2.69 and 2 at 2.70 Å), 2 Cu at 2.70 Å and 6 Ga (1 at 3.09, 4 at 3.11 and 1 at 3.16 Å)", "Co": "4 Ga at 2.69 Å, 4 Hf at 2.69 Å and 6 Ir (4 at 3.11 and 2 at 3.12 Å)", "Ir1": "4 Ga at 2.69 Å, 4 Hf at 2.69 Å, 4 Co at 3.11 Å and 2 Cu at 3.12 Å", "Ir2": "4 Hf at 2.70 Å, 4 Ga at 2.71 Å, 4 Cu at 3.11 Å and 2 Co at 3.12 Å", "Cu": "4 Hf at 2.70 Å, 4 Ga at 2.71 Å and 6 Ir (4 at 3.11 and 2 at 3.12 Å)", "Ga": "2 Co at 2.69 Å, 4 Ir (2 at 2.69 and 2 at 2.71 Å), 2 Cu at 2.71 Å and 6 Hf (1 at 3.09, 4 at 3.11 and 1 at 3.16 Å)"}, "lowest_mixture_of_other_formulas": [{"formula": "HfCoIrGa", "space_group": "F-43m", "share_of_atoms": 0.5, "formation_energy_eV_per_atom": -0.699, "structure_is_from": "OQMD"}, {"formula": "HfIrGa", "space_group": "P-62m", "share_of_atoms": 0.375, "formation_energy_eV_per_atom": -0.924, "structure_is_by_analogy": true}, {"formula": "Cu", "share_of_atoms": 0.125}], "energy_above_that_mixture_meV_per_atom": 61}, "structure": {"cell": {"a": 4.396, "c": 6.245}, "sites": [["Hf", "2g", 0, 0.5, 0.2478], ["Co", "1a", 0, 0, 0], ["Ir", "1b", 0.5, 0.5, 0], ["Ir", "1d", 0, 0, 0.5], ["Cu", "1c", 0.5, 0.5, 0.5], ["Ga", "2g", 0, 0.5, 0.7531]], "relaxed_in": "r²SCAN", "before_relaxation": {"source": "a calculated one from the Open Quantum Materials Database", "space_group": "P-4m2", "cell": {"a": 4.422, "c": 6.26}, "sites": [["Hf", "2g", 0, 0.5, 0.2469], ["Co", "1a", 0, 0, 0], ["Ir", "1b", 0.5, 0.5, 0], ["Ir", "1d", 0, 0, 0.5], ["Cu", "1c", 0.5, 0.5, 0.5], ["Ga", "2g", 0, 0.5, 0.7512]]}}, "notes_on_the_results": {"notes": ["The formation energy is relative to hcp Hf, ferromagnetic fcc Co (lower in r²SCAN than its usual form), fcc Ir, fcc Cu and α-Ga."]}, "run_times": {"relaxation_and_ground_state": ["The learned potential PET-OMat, first guess at the structure, which DFT may not use (8 atoms): 11 s on 4 vCPUs (AMD EPYC).", "r²SCAN single point, 7 runs: from 13 s (8 atoms, 256 k-points, light settings) to 54 s (8 atoms, 720 k-points, spin-polarised) on 4 vCPUs (AMD EPYC), summing to 4.0 min.", "r²SCAN single point, 3 runs (16 atoms, spin-polarised): from 21 s (128 k-points, light settings) to 31 s (360 k-points) on 16 vCPUs (AMD EPYC), summing to 73 s.", "r²SCAN relaxation (8 atoms, 294 k-points, spin-polarised, 4 steps): 13 s on 16 vCPUs (AMD EPYC).", "r²SCAN single point with band energies (16 atoms, 360 k-points, bands at 100 k-points, spin-polarised): 62 s on 16 vCPUs (AMD EPYC).", "r²SCAN single point with density of states (16 atoms, 5×5×5 k-mesh, 10×10×10 k-mesh for the density of states, spin-polarised): 44 s on 16 vCPUs (AMD EPYC).", "r²SCAN+SOC single point with density of states (16 atoms, 5×5×5 k-mesh, 10×10×10 k-mesh for the density of states): 2.6 min on 16 vCPUs (AMD EPYC).", "Together these used 1.8 vCPU-hours."]}}